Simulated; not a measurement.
{"formula": "Be", "space_group": "P6_3/mmc", "property": "the optical frequencies, with the atoms that move in each", "method": {"name": "lattice dynamics at Γ, starting from the crystal as relaxed in SCAN", "program": "VASP 6.6.1", "run_in": "SCAN", "as_run": ["VASP calculated the vibrations at Γ from displacements in SCAN, for the relaxed crystal."], "in_general": "The harmonic frequencies at the zone centre of the primitive cell are calculated in the ground state's own method and magnetic order, for a metal or an insulator. They leave out the longitudinal shift, anharmonicity and the rest of the zone, so they can't show that a crystal is stable. Against 15 or more crystals' measurements, r²SCAN's and HSE06's highest frequency was typically 2 or 3% off, more if soft. Our DFT code gives the force constants, or VASP the forces on displaced atoms, from which our own scripts take them. The scripts impose the crystal's symmetry and the acoustic sum rule, and find the modes."}, "notes": ["VASP calculated the vibrations at Γ from displacements in SCAN, for the relaxed crystal."], "structure": {"cell": {"a": 2.269, "c": 3.554}, "sites": [["Be", "2c", "1/3", "2/3", 0.25]], "relaxed_in": "SCAN", "starting_structure": "a measured one from the Crystallography Open Database"}, "values": {"lowest_optical_vibration_at_Γ_in_cm⁻¹": 480, "highest_vibration_at_Γ_without_the_longitudinal_shift_in_cm⁻¹": 692}, "notes_on_the_results": {"notes": ["Optical vibrations at Γ in cm⁻¹: 480 (×2), 692.", "The root mean square of all the frequencies at Γ, with the three acoustic ones as zero, is 396 cm⁻¹."]}, "run_times": {"this_calculation": ["VASP, SCAN forces in one displaced cell for Γ phonons, 2 runs (2 atoms, 15,979 k-points): 21 to 84 s each on 16 vCPUs (AMD EPYC)."]}}